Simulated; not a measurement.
{"formula": "TaCo2B3", "space_group": "Pnma", "property": "relaxed structure and formation energy", "method": {"name": "r²SCAN", "program": "dft", "known_error": "On magnetic metals in our tests, it missed measured formation enthalpies by 0.08 eV per atom and volumes by 2% on average. Its competing phases and elements may have used one too. Put on one zero, their energies agreed within 0.13 meV per atom in nine of ten, but about one magnetic run in fifty ended in another state."}, "notes": ["A learned potential took the relaxation's first steps, and DFT finished it. No distortion of lower symmetry was looked for, except any that an order of spins or orbitals brings, so the crystal may be unstable against one.", "The values with spin–orbit coupling rest on a further run, with no atom moved and the spins started along c. All the others leave it out.", "The hull is built from a list of measured and predicted phases of these elements, in the same method. Most of those were relaxed by a learned potential and then loosely by DFT, which in a few left the potential's cell as it was.", "In our tests the cohesive energies of 22 transition metals missed by 0.4 eV per atom on average, and a compound carries its elements' errors in proportion.", "The states at the Fermi level are averaged over about 0.1 eV.", "A label such as Co1 counts that element's sites, in the structure's order.", "The formation energy is relative to bcc Ta, ferromagnetic fcc Co (lower in r²SCAN than its usual form) and α-rhombohedral B.", "Our list of phases has no other structure of this formula, so none was compared.", "r²SCAN puts the magnetic metals Cr, Fe and Co too low in energy beside many of their compounds, so one that has been made can seem unstable, most of all where that element is among its competing phases. In our tests, the formation energies of CoSb, Co₂P, Zr₂Co, HfCo₂, FeGe, FeSi and Cr₃Si lay about 0.1 to 0.2 eV per atom above measured ones, but those of Pt's alloys with Cr or Fe (CrPt₃, FePt, FePt₃ and Fe₃Pt) lay about as far below.", "r²SCAN can give a metal moments that are too large, or that the real one lacks, and can choose the wrong order."], "values": {"formation_energy_eV_per_atom": -0.504, "energy_above_hull_meV_per_atom": 12, "cohesive_energy_eV_per_atom": 6.5, "band_gap_eV": 0.0, "states_at_fermi_level_per_eV_per_atom": 0.35, "unenhanced_sommerfeld_coefficient_mJ_per_K2_per_mol_of_atoms": 0.83, "density_g_per_cm3": 10.37, "volume_Å3_per_atom": 8.84, "magnetic_order": "ferromagnetic", "kind_of_order_is_decided_in_this_method": true, "net_moment_μB_per_formula_unit": 1.74, "formation_energy_with_spin_orbit_eV_per_atom": -0.501, "band_gap_with_spin_orbit_eV": 0.0, "states_at_fermi_level_with_spin_orbit_per_eV_per_atom": 0.34, "dimensions_of_bonding": 3, "is_polar": false, "nearest_neighbours_Å": {"B–B": 1.75, "Co–B": 2.01, "Ta–B": 2.41}, "neighbours": {"Ta": "10 B (4 at 2.41, 4 at 2.43 and 2 at 2.50 Å), 6 Co at 2.66 to 3.04 Å and 4 Ta (2 at 3.12 and 2 at 3.24 Å) [1 more B at 3.28 Å]", "Co1": "7 B at 2.17 to 2.25 Å, 5 Co (1 at 2.47, 2 at 2.51 and 2 at 2.72 Å) and 3 Ta (1 at 2.77, 1 at 2.79 and 1 at 3.04 Å)", "Co2": "4 B (3 at 2.01 and 1 at 2.08 Å), 5 Co (2 at 2.42, 1 at 2.47 and 2 at 2.51 Å) and 3 Ta (2 at 2.66 and 1 at 2.74 Å) [CoB₄ tetrahedron, angles 106 to 114°]", "B1": "3 B (1 at 1.75, 1 at 1.79 and 1 at 1.81 Å), 2 Co at 2.17 Å and 4 Ta at 2.41 Å", "B2": "1 B at 1.81 Å, 6 Co at 2.01 to 2.25 Å and 2 Ta at 2.50 Å", "B3": "2 B at 1.75 and 1.79 Å (119° apart), 3 Co (1 at 2.01 and 2 at 2.23 Å) and 4 Ta at 2.43 Å"}, "lowest_mixture_of_other_formulas": [{"formula": "TaCoB2", "space_group": "Pnma", "share_of_atoms": 0.667, "formation_energy_eV_per_atom": -0.63, "structure_is_from": "our own calculations"}, {"formula": "CoB", "space_group": "Pnma", "share_of_atoms": 0.333, "formation_energy_eV_per_atom": -0.287, "structure_is_from": "the Materials Project"}], "energy_above_that_mixture_meV_per_atom": 12}, "structure": {"cell": {"a": 5.345, "b": 3.242, "c": 12.245}, "sites": [["Ta", "4c", 0.0415, 0.25, 0.1846], ["Co", "4c", 0.0161, 0.25, 0.4108], ["Co", "4c", 0.1493, 0.25, 0.9658], ["B", "4c", 0.1258, 0.25, 0.6896], ["B", "4c", 0.2634, 0.25, 0.5544], ["B", "4c", 0.2979, 0.25, 0.815]], "relaxed_in": "r²SCAN", "before_relaxation": {"source": "a calculated one from the Materials Cloud three-dimensional crystals database, as copied in the data set Massive Atomic Diversity", "space_group": "Pnma", "cell": {"a": 5.297, "b": 3.208, "c": 12.253}, "sites": [["Ta", "4c", 0.0435, 0.25, 0.1833], ["Co", "4c", 0.0216, 0.25, 0.4057], ["Co", "4c", 0.1485, 0.25, 0.9661], ["B", "4c", 0.1242, 0.25, 0.6897], ["B", "4c", 0.2546, 0.25, 0.5536], ["B", "4c", 0.2949, 0.25, 0.8149]]}}, "run_times": {"relaxation_and_ground_state": ["The learned potential PET-OMat, first guess at the structure, which DFT may not use (24 atoms): 14 s on 4 vCPUs (AMD EPYC).", "r²SCAN single point, 2 runs (24 atoms): 17 s (160 k-points, light settings) and 24 s (48 k-points, spin-polarised) on 4 vCPUs (AMD EPYC).", "r²SCAN single point, 13 runs (spin-polarised): from 11 s (24 atoms, 160 k-points, light settings) to 84 s (48 atoms, 216 k-points) on 16 vCPUs (AMD EPYC), summing to 7.3 min.", "r²SCAN relaxation, 3 runs: from 16 s (24 atoms, 180 k-points, 6 steps) to 83 s (48 atoms, 108 k-points, spin-polarised, 5 steps) on 16 vCPUs (AMD EPYC), summing to 2.7 min.", "r²SCAN single point, 9 runs (spin-polarised, light settings): from 66 s (24 atoms, 160 k-points) to 11 min (48 atoms, 108 k-points) on 16 vCPUs (AMD EPYC), summing to 34 min.", "r²SCAN single point, 3 runs (48 atoms, 80 k-points, spin-polarised, light settings): 3.0 to 7.2 min each on 32 vCPUs (AMD EPYC), summing to 15 min.", "r²SCAN relaxation, 3 runs (spin-polarised): from 6.2 min (24 atoms, 180 k-points, 2 steps) to 23 min (48 atoms, 100 k-points, 8 steps) on 16 vCPUs (AMD EPYC), summing to 41 min.", "r²SCAN relaxation, with its SCF unconverged (24 atoms, 180 k-points, spin-polarised, 8 steps): 21 min on 16 vCPUs (AMD EPYC).", "r²SCAN single point with band energies (24 atoms, 432 k-points, bands at 202 k-points, spin-polarised): 41 s on 16 vCPUs (AMD EPYC).", "r²SCAN single point with density of states (24 atoms, 108 k-points, 864-point k-mesh for the density of states, spin-polarised): 28 s on 16 vCPUs (AMD EPYC).", "r²SCAN+SOC single point with density of states (24 atoms, 108 k-points, 864-point k-mesh for the density of states): 7.1 min on 16 vCPUs (AMD EPYC).", "Together these used 38 vCPU-hours."]}}